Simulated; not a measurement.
{"formula": "MgTiWO6", "space_group": "P-31c", "property": "band gap", "method": {"name": "HSE06, without phonons or spin–orbit coupling, but for the values that name the coupling", "program": "dft"}, "notes": ["HSE06's band edges were sought on its k-mesh, at points where the ground state's bands lie at or near their edges, and where its own levels pointed to a narrower gap. So a place that symmetry doesn't fix is usually taken from those bands, and is only rough.", "The change that spin–orbit coupling makes to the gap is from HSE06 made self-consistent with it.", "Coordinates of k are in the reciprocal axes of the conventional cell."], "structure": {"cell": {"a": 5.034, "c": 9.008}, "sites": [["Mg", "2b", 0, 0, 0], ["Ti", "2c", "1/3", "2/3", 0.25], ["W", "2d", "2/3", "1/3", 0.25], ["O", "12i", 0.0059, 0.3557, 0.6345]], "relaxed_in": "r²SCAN", "starting_structure": "a calculated one from the Alexandria database"}, "values": {"band_gap_eV": 4.41, "gap_type": "indirect", "valence_top_at": "near k = (0.18, 0, 0)", "conduction_bottom_at": "M", "least_direct_gap_eV": 4.51, "least_direct_gap_at": "near k = (0.25, 0, 0)", "band_gap_with_spin_orbit_eV": 4.37, "least_direct_gap_with_spin_orbit_eV": 4.41}, "ground_state": {"method": "r²SCAN", "program": "dft", "energy_above_hull_meV_per_atom": 83, "band_gap_eV": 3.34, "band_gap_with_spin_orbit_eV": 3.3, "magnetic_order": "none"}, "notes_on_the_results": {"on_the_method": {"known_error": "In our tests on 35 oxides of early transition metals to which it gave over 4 eV, HSE06's gap was always wider than the measured one, mostly an edge of absorption, by 1.0 eV on average."}}, "run_times": {"this_property": ["HSE06 single point with band energies, 2 runs (18 atoms, 32 k-points): 19 s (bands at 2 k-points) and 20 s (bands at 1 k-point) on 16 vCPUs (AMD EPYC).", "HSE06+SOC single point with band energies (18 atoms, 32 k-points, bands at 1 k-point): 2.2 min on 16 vCPUs (AMD EPYC).", "Together these used 46 vCPU-minutes."]}}